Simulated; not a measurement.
{"formula": "Sc5Co4Ru", "space_group": "P4/mmm", "property": "Mössbauer parameters", "of": {"nucleus": "99Ru"}, "method": {"name": "r²SCAN", "program": "dft", "known_error": "In our tests its isomer shifts missed 11 measured ones by 0.06 mm/s on average, of a range of 1.9."}, "notes": ["The parameters are for atoms at rest. Velocities are for the γ ray of 89.4 keV. The coupling is eQVzz, for the excited level's tabulated quadrupole moment Q of +231 mb (Stone, IAEA, INDC(NDS)-0833, 2021).", "The hyperfine field rests on the calculated magnetic order, leaves out its orbital and dipolar parts, which can be as large, and isn't given as a value. In our tests on two oxides, with parallel spins, it was 0.9 and 2.9 times the measured one.", "The isomer shift is against Ru metal, from the density at the nucleus by a straight line that is fitted to the measured shifts of 11 sites. Four of those are complex ions, which we calculated in salts of our own choice. We haven't compared this nucleus's calculated couplings with measured ones.", "The gradients are those of the magnetic state, whose order, uneven filling of the orbitals or slight distortion can give a site a gradient or an asymmetry that the structure's symmetry forbids.", "The remaining notes are on the crystal's structure and ground state.", "r²SCAN puts the magnetic metals Cr, Fe and Co too low in energy beside many of their compounds, so one that has been made can seem unstable, most of all where that element is among its competing phases.", "r²SCAN can give a metal moments that are too large, or that the real one lacks, and can choose the wrong order."], "caution": "Some of these results are doubtful; see the notes after them.", "values": {"sites": {"Ru": {"isomer_shift_mm_per_s": -0.06, "quadrupole_coupling_mm_per_s": 0.16, "Vzz_1e21_V_per_m2": 2.04, "asymmetry": 0, "Vzz_axis": "along c", "contact_hyperfine_field_T": null}}}, "structure": {"cell": {"a": 3.176, "c": 15.552}, "sites": [["Sc", "1a", 0, 0, 0], ["Sc", "2g", 0, 0, 0.199], ["Sc", "2g", 0, 0, 0.3988], ["Co", "2h", 0.5, 0.5, 0.0985], ["Co", "2h", 0.5, 0.5, 0.2955], ["Ru", "1d", 0.5, 0.5, 0.5]], "relaxed_in": "r²SCAN", "starting_structure": "a calculated one from the Alexandria database"}, "ground_state": {"method": "r²SCAN", "program": "dft", "energy_above_hull_meV_per_atom": 3, "magnetic_order": "antiferromagnetic"}, "notes_on_the_results": {"notes": ["At Ru, a coarser mesh of k-points changes the quadrupole coupling by 0.01 mm/s.", "At Ru the calculation gives a contact hyperfine field of zero.", "By Löwdin's projections, Ru's d orbitals hold 7.63 electrons, and dxy + dx²−y² − (dxz + dyz)/2 − dz² is −0.01, with z along the axis of Vzz. These counts move charge from anions to cations, so they compare only between sites with like neighbours, and to about 0.03 electron. A positive imbalance makes Vzz more positive, but uneven p orbitals, which aren't counted, often outweigh it."]}, "run_times": {"this_property": ["r²SCAN single point with electric field gradients, 2 runs (10 atoms, spin-polarised): 98 s (1,176 k-points) and 3.7 min (2,592 k-points) on 16 vCPUs (AMD EPYC).", "r²SCAN single point (10 atoms, 576 k-points, spin-polarised): 61 s on 16 vCPUs (AMD EPYC).", "Together these used 1.7 vCPU-hours."]}}